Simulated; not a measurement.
{"material": "amorphous Si₂₁Te₄₉Se₃₀", "nominal_atomic_percent": {"Se": 30.0, "Si": 21.0, "Te": 49.0}, "how_its_cells_were_made": "A learned potential (a NEP) cooled 6 melts of about 100 atoms (starting temperature 1200 K) at 0.7 K/ps, under 0.3 GPa, and another, PET-MAD, annealed them. VASP, in r²SCAN+rVV10 without spin, then relaxed each glass's atoms and volume at 0 K. The melts were cooled under a load, which was chosen to bring six trial glasses near their measured densities. So fast a quench leaves more disorder than a real glass has, and the composition may really crystallise or unmix.", "cell": "Number 1 of 6. One cell's values scatter about the glass's.", "atoms_in_the_cell": {"Se": 30, "Si": 21, "Te": 49}, "structure": {"method": "A learned potential's quench, last relaxed in r²SCAN+rVV10 by our DFT code.", "cubic_cell_side_angstrom": 14.98, "positions_angstrom": {"Se": [[10.59, 2.33, 7.13], [4.13, 10.27, 13.64], [8.09, 11.36, 5.2], [10.43, 5.56, 8.04], [14.47, 1.26, 14.2], [3.64, 9.42, 9.25], [4.33, 5.27, 3.25], [13.9, 13.99, 11.21], [10.24, 2.92, 3.45], [1.69, 11.97, 11.67], [7.52, 4.72, 5.11], [9.82, 6.78, 2.83], [10.29, 8.02, 14.19], [13.9, 10.59, 9.51], [6.72, 8.05, 4.37], [13.64, 7.24, 8.91], [8.57, 13.88, 2.36], [6.81, 8.07, 0.53], [3.99, 6.89, 6.53], [11.76, 4.89, 0.64], [11.64, 14.16, 8.37], [7.78, 0.9, 5.43], [5.9, 11.25, 2.46], [9.7, 10.27, 2.11], [6.86, 8.8, 7.97], [8.24, 0.68, 9.17], [1.05, 9.16, 6.63], [3.09, 8.56, 3.16], [4.33, 10.63, 5.77], [12.96, 8.49, 1.69]], "Si": [[13.92, 9.04, 14.63], [14.73, 7.28, 6.9], [6.17, 9.24, 13.65], [14.78, 12.6, 12.82], [11.25, 7.09, 1.08], [2.75, 6.54, 2.13], [5.87, 9.51, 9.92], [8.09, 11.73, 2.94], [8.01, 2.77, 4.1], [2.56, 8.58, 13.81], [8.33, 2.05, 7.36], [10.51, 1.05, 9.04], [4.56, 7.26, 4.34], [6.2, 10.27, 4.51], [14.05, 13.1, 4.4], [4.7, 8.93, 7.28], [14.66, 10.87, 7.38], [9.9, 4.62, 1.99], [8.72, 9.34, 0.27], [0.16, 12.44, 10.02], [11.74, 7.34, 7.6]], "Te": [[12.5, 13.41, 2.38], [5.09, 2.42, 13.32], [6.83, 4.06, 7.7], [6.27, 0.07, 12.38], [6.33, 7.71, 11.65], [10.52, 9.51, 7.91], [12.77, 7.12, 5.3], [6.55, 11.89, 10.41], [1.19, 3.14, 2.68], [11.57, 14.73, 13.98], [2.3, 2.79, 11.6], [3.47, 6.37, 14.67], [6.31, 3.76, 10.71], [10.6, 12.47, 10.07], [2.81, 1.49, 7.49], [14.89, 3.98, 10.75], [1.16, 9.9, 0.48], [0.35, 5.79, 2.46], [1.2, 5.22, 6.64], [7.93, 11.04, 13.57], [9.67, 1.56, 14.75], [0.24, 13.89, 14.96], [14.32, 2.11, 8.81], [2.62, 14.04, 2.65], [13.97, 1.32, 2.62], [8.95, 6.43, 10.0], [12.88, 10.89, 13.24], [12.77, 11.42, 5.79], [3.51, 0.65, 14.93], [5.58, 13.67, 14.67], [3.83, 4.96, 10.66], [6.57, 2.16, 2.11], [10.41, 8.7, 10.54], [11.57, 2.46, 10.9], [14.19, 0.48, 5.3], [4.83, 14.62, 4.17], [1.16, 8.11, 11.74], [4.21, 12.76, 9.08], [1.46, 3.0, 14.56], [4.51, 0.54, 9.47], [9.66, 14.07, 12.01], [13.78, 3.86, 6.72], [9.5, 3.26, 12.47], [1.08, 12.97, 7.71], [10.42, 14.16, 4.11], [14.3, 6.89, 13.34], [4.16, 2.09, 5.2], [1.23, 11.94, 3.91], [7.71, 4.28, 0.69]]}}, "density": {"method": "The volume that VASP's r²SCAN+rVV10 gave after the learned potential's quench.", "known_error": "It was about 4% under the measured density in 32 chalcogenide glasses and films.", "g_per_cm3": 4.55}, "thermal_conductivity": {"method": "Calculated by the harmonic theory of Allen and Feldman, in r²SCAN+rVV10 without spin, by our plane-wave PAW DFT code. That relaxed the cell's atoms again at its volume, to 0.003 eV/Å, and found its force constants by perturbation theory, at 300 eV and Γ. They were interpolated to 4×4×4 wavevectors, with the long-ranged forces of the Born charges. A mode's diffusivity sums its couplings to the others by the heat flux, and we gave that sum's delta function a Gaussian's standard deviation of 0.35 meV, which is four spacings of the lower half of the modes. The modes have Bose–Einstein statistics, and the structure is frozen at every temperature. Anharmonicity, the long free paths of sound waves, any electrons' heat and a film's interfaces are left out.", "known_error": "It usually reads low, and it failed its check on changes. For about 35 chalcogenide glasses and films at room temperature, it gave a median of about 0.75 of the measured value, and 0.6 to 1.15 for eight in ten. Most bulk selenides read about 0.7, as did Ge₂Sb₂Te₅, the best-measured film, while one laboratory's films and two Te-rich glasses mostly read high. It followed the changes among bulk Ge–Ga–Se glasses, but among like tellurides it did worse than assuming none. Other temperatures are unchecked, and many such glasses soften or crystallise below 600 K.", "at_300_k_w_per_m_k": 0.124, "along_x_y_and_z_at_300_k_w_per_m_k": [0.128, 0.1, 0.145], "by_temperature_w_per_m_k": {"100 K": 0.113, "150 K": 0.119, "200 K": 0.122, "250 K": 0.123, "300 K": 0.124, "400 K": 0.125, "500 K": 0.126, "600 K": 0.126}}, "dielectric_response": {"method": "Perturbation theory in r²SCAN+rVV10 by our DFT code, on one shifted k-point, with the ions' part from the harmonic modes at Γ. One soft mode can dominate that part in a cell.", "known_error": "These weren't checked against measurements, and defect levels in a quenched cell's gap can inflate them. In 99 chalcogenide cells the electronic constant was a median 6% above that of a method in VASP, and the static one 9%. In this cell, the program warned that the k-points may be too few for this response.", "electronic_dielectric_constant": 9.64, "static_dielectric_constant": 17.0, "mean_born_charges_e": {"Se": -1.31, "Si": 2.31, "Te": -0.19}}, "run_times": ["r²SCAN+rVV10 relaxation, perturbation theory with a field and Allen–Feldman sums in our DFT code (100 atoms): 1,082 s on 16 vCPUs (AMD EPYC)."]}